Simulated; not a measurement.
{"formula": "MoFe14Ge", "space_group": "Cmmm", "property": "magnetocrystalline anisotropy and orbital moments", "method": {"name": "r²SCAN with spin–orbit coupling, in the projected form, by second variation, summed by tetrahedra, without the spins' canting", "program": "dft", "known_error": "On 20 ferromagnetic metals in our tests, given their measured structures and orders, it had the measured easy direction for 16 and the anisotropy constant within a factor of two for 10, but another order can reverse its sign. r²SCAN has no unique form for spins that can tilt. On 60 random magnets with small cells, in the DFT code but with smearing, older PAW data and coarser k-meshes, the spin–orbit part in its multicollinear form, which we trust less, differed from the projected form's by a median of 21%, and had the other sign for 6."}, "notes": ["The anisotropy field is 2K/M, the magnetic hardness is √(K/μ₀M²), and the bound on the energy product is for a coercivity as large as that field.", "The anisotropy is for 0 K, and includes the dipolar energy. We haven't tested the orbital moments against measurements.", "An element's sites are numbered as they come in the structure.", "The remaining notes are on the crystal's structure and ground state.", "r²SCAN puts the magnetic metals Cr, Fe and Co too low in energy beside many of their compounds, so one that has been made can seem unstable, most of all where that element is among its competing phases.", "r²SCAN can give a metal moments that are too large, or that the real one lacks, and can choose the wrong order."], "values": {"anisotropy_constant_MJ_per_m3": 0.31, "anisotropy_energy_meV_per_magnetic_atom": 0.027, "easy_axis": "c", "hard_axis": "a", "direction_is_clear_of_the_k_point_error": true, "anisotropy_field_T": 0.37, "magnetic_hardness_parameter": 0.3, "bound_on_the_energy_product_kJ_per_m3": 519, "spin_magnetisation_T": 2.12, "orbital_moments_μB": {"spins along c": {"Mo": 0.022, "Fe1": 0.05, "Fe2": 0.049, "Fe3": 0.054, "Fe4": 0.052, "Fe5": 0.052, "Fe6": 0.052}, "spins along b": {"Mo": 0.007, "Fe1": 0.052, "Fe2": 0.049, "Fe3": 0.052, "Fe4": 0.049, "Fe5": 0.049, "Fe6": 0.053}}}, "structure": {"cell": {"a": 5.796, "b": 8.159, "c": 8.155}, "sites": [["Mo", "2a", 0, 0, 0], ["Fe", "2c", 0.5, 0, 0.5], ["Fe", "2d", 0, 0, 0.5], ["Fe", "4e", 0.25, 0.25, 0], ["Fe", "4f", 0.25, 0.25, 0.5], ["Fe", "8n", 0, 0.2519, 0.2505], ["Fe", "8o", 0.2485, 0, 0.2576], ["Ge", "2b", 0.5, 0, 0]], "relaxed_in": "r²SCAN", "starting_structure": "a calculated one from the Alexandria database"}, "ground_state": {"method": "r²SCAN", "program": "dft", "energy_above_hull_meV_per_atom": 59, "magnetic_order": "ferrimagnetic"}, "notes_on_the_results": {"notes": ["Spin–orbit coupling is added to the collinear state by second variation. In r²SCAN the spin moments within atomic spheres are Mo −0.58, Fe1 2.82, Fe2 2.73, Fe3 2.41, Fe4 2.85, Fe5 2.78, Fe6 2.65, Ge −0.08 μB. The magnetic atoms are taken to be those of Fe1, Fe2, Fe3, Fe4, Fe5 and Fe6.", "The easiest direction is c. Spins along b cost 0.0271 meV per magnetic atom more, and along a, the hardest, 0.0445. The barrier between the first two is K = 0.315 MJ/m³, to within about 0.057 from the k-points and how they are summed.", "In meV per magnetic atom, the energy along b less that along c is made of +0.0257 from spin–orbit coupling in second variation with smearing, +0.0098 from removing the smearing and −0.0084 from the dipolar fields between the atoms (without a sample's shape). Half the change in each element's spin–orbit energy is Mo +0.0076, Fe +0.0193, Ge −0.0019. That splits what two elements cause together equally between them, and would add up to the first part if second order were exact.", "Orbital moments are means over a site's atoms, projected on orthogonalised (Löwdin) atomic orbitals, in second variation, and positive where parallel to the atom's spin.", "The dipolar part is summed over the spin density of the run without spin–orbit coupling. It leaves out each atom's field on itself, taking an atom to be all the points that lie nearest to it.", "In its projected form, r²SCAN sees the spin density only along the direction that is being tested, so a tilt of the spins away from that direction has no exchange field. Symmetry lets the spins cant when they lie along some of these directions. The projected form leaves out the energy of that canting, which can exceed the whole anisotropy, and reverse its sign.", "The finest k-mesh has 6,912 points. The directions' energies are summed on it by tetrahedra, which have no smearing but converge more slowly with the k-mesh. The density, the spin and orbital moments and the elements' shares have a Gaussian smearing of 0.1 eV. The PAW data and the cutoff, of 561 eV, are the defaults of the DFT code."]}, "run_times": {"this_property": ["r²SCAN single point (16 atoms, 256 k-points, spin-polarised): 35 s on 8 vCPUs (Intel Xeon).", "NumPy and SciPy, dipolar sum over the spin density: 5 s on 8 vCPUs (Intel Xeon).", "r²SCAN single point with force-theorem magnetic anisotropy, continued from the converged state, 2 runs (16 atoms, 256 k-points, spin-polarised): 7.2 min (2,048-point k-mesh for the non-self-consistent bands) and 22 min (6,912-point k-mesh for the non-self-consistent bands) on 8 vCPUs (Intel Xeon).", "Together these used 4.0 vCPU-hours."]}}